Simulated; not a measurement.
{"material": "amorphous SiO₂/largely crystalline HfO₂ with an oxide layer of Th, at 3.6×10¹⁴ cations/cm²", "family": "thinner and thicker dipole layers between amorphous silica and largely crystalline hafnia", "design": {"dopant": "Th", "codopant": null, "share": 50, "cations": 4}, "added_cations_1e14_per_cm2": {"Th": 3.63}, "method": "Learned potentials made this structure. NEP89 quenched the two films, and PET-MAD relaxed them, and then, with every mass set to 25 u, melted the middle of the stack at 5000 K, held it at 3200 K for 4.5 ps, cooled it to 1400 K in 9 ps and then to 100 K, and relaxed it. r²SCAN at 500 eV (PAW, Γ point, dipole correction) then relaxed it for up to 12 steps, towards 0.12 eV/Å. Atoms tagged 0 stayed where the potentials put them, and those tagged 2 moved as one body. The undoped stacks' and crystalline oxides' values were calculated beforehand in the DFT code, with the same PAW files. A threshold shift is the vacuum step of a blank, which is the same stack with a layer of HfO₂, less this stack's. The blank's layer has as many cations as this one. What HSE06 adds to the blank is taken from a blank with eight. No cell was tested for whether bonds still join the silica to the hafnia.", "check_against_measurements": "At this dose the method failed its check. With La, Al and Y, mean shifts from the blank were 0.165 V off, where predicting no shift gives 0.166, though the three came out in the measured order. From the stack with no layer, which wasn't the check's zero, they were 0.05 V off. The measured values were interpolated or scaled from other doses, and the other elements and quantities are unchecked at this one. No measured shift was compared for Th.", "limits": "There is no silicon channel, gate metal or fixed charge, and the layer was put at the interface by hand. The potentials have no explicit long-range electrostatics. PET-MAD's energies favour large dipoles more than r²SCAN's do, so it probably exaggerates differences between layers. The slab's free faces can set its gap. The melt's height is fixed by an assumed volume for each oxide, which the added thickness mostly repeats.", "note": "This is one small glass. Its step scatters from glass to glass by 0.6 to 1.2 V, depending on the layer, so only the mean of many is a prediction. A state's shares are as the DFT code divides it among the atoms, and another division would give other shares.", "zero_of_the_shifts": "The blank only adds HfO₂ to HfO₂, which should shift nothing, yet its vacuum step lies 0.21 ± 0.05 V from that of the stack with no layer, for an unknown cause. So the zero of these shifts is unsure by about that much, and those from the blank were mostly more negative than the measured ones.", "threshold_shift_of_all_cells_V": {"mean": -0.391, "standard_error": 0.071, "cells": 128, "mean_from_the_stack_with_no_layer": -0.178}, "r2SCAN": {"vacuum_step_hafnia_less_silica_eV": -0.718, "slab_gap_eV": 3.869, "highest_filled_state_shares": {"Si": 0.0, "O": 0.96, "Hf": 0.04, "Th": 0.0}, "lowest_empty_state_shares": {"Si": 0.0, "O": 0.4, "Hf": 0.58, "Th": 0.02}, "threshold_shift_V": -0.444, "largest_force_left_eV_per_angstrom": 0.088, "dopants": {"Th": {"effective_coordination_number": 5.68, "oxygen_bond_angstrom": 2.335, "share_of_its_oxygens_on_Si": 0.71, "share_of_its_oxygens_on_Hf": 0.43}}, "Si_O_Si_bridges": 40, "oxygens_on_one_Si": 16, "O_O_bonds": 0}, "structure_from_the_learned_potentials": {"cell_angstrom": [10.5, 10.5, 28.0], "elements": "Si Si O O Si O O Si O Si Si Si O O O O Si Si O O O O Si O O O O O Si O Si O O O O O Si O Si O Si O O O O O O O O O Si O Si Si Si Si O Si O O O O O Si Si O O O O O O Si O Hf O Hf O O O O O O O O O Hf O Hf Hf O O O O O O Hf Hf O Hf Hf O O O O O O Hf Hf O Hf Hf Hf O O Hf O Hf O O Hf O Hf O O Hf Hf O Hf O O O O O O Hf O O O O Hf O Hf O O Th O O O Th O O O Th O O Th", "tags": "011000010001101000101101010110100101011010111000000101110001111011010101222121111121211212211212111121122221112122212222222212112221112211221111111111111111", "positions_angstrom": [[4.136, 7.156, 6.23], [7.397, 5.39, 15.96], [4.657, 2.115, 17.0], [8.192, 3.64, 8.549], [0.783, 10.255, 5.882], [3.46, 0.611, 8.915], [5.888, 6.121, 8.449], [5.238, 6.118, 11.498], [10.328, 5.417, 7.827], [1.398, 2.364, 6.376], [1.23, 7.497, 5.802], [10.132, 4.691, 13.593], [1.576, 1.602, 14.139], [1.045, 3.868, 5.952], [3.577, 2.617, 10.437], [9.166, 0.664, 8.748], [3.33, 0.616, 7.307], [4.938, 7.411, 8.846], [6.18, 2.622, 9.61], [4.761, 0.127, 6.768], [9.513, 0.283, 16.987], [0.649, 5.212, 12.397], [5.347, 4.935, 7.427], [1.149, 1.485, 10.165], [4.253, 4.158, 8.336], [8.884, 5.764, 13.535], [7.31, 9.97, 6.984], [1.075, 6.323, 9.935], [9.388, 8.553, 10.615], [4.71, 5.647, 6.111], [7.767, 3.063, 10.028], [0.608, 2.029, 7.757], [0.932, 1.259, 5.247], [10.235, 9.851, 11.139], [3.703, 7.352, 7.789], [5.077, 4.678, 10.816], [5.804, 9.42, 7.052], [2.855, 0.27, 11.588], [8.503, 0.047, 15.731], [8.168, 1.87, 6.602], [10.35, 1.696, 9.169], [9.794, 10.191, 6.479], [0.33, 4.765, 15.031], [7.857, 8.381, 13.338], [4.854, 0.637, 14.836], [0.265, 6.257, 5.358], [1.03, 7.616, 7.431], [5.348, 8.243, 5.984], [2.071, 10.156, 6.901], [5.714, 8.797, 8.556], [7.937, 3.423, 6.975], [9.378, 2.439, 10.31], [8.584, 0.428, 7.226], [2.81, 1.193, 10.286], [4.775, 3.484, 9.775], [0.786, 6.602, 11.545], [6.418, 3.913, 6.798], [10.377, 4.962, 6.265], [2.784, 7.264, 5.374], [6.788, 6.406, 14.754], [9.821, 7.321, 11.59], [7.506, 3.542, 11.527], [9.699, 0.064, 14.541], [0.256, 6.779, 8.596], [7.263, 9.515, 12.263], [6.758, 6.351, 12.042], [2.973, 2.084, 6.678], [9.65, 7.895, 9.123], [0.846, 8.879, 5.031], [1.892, 7.617, 12.124], [8.918, 4.305, 6.02], [7.645, 6.776, 13.35], [3.523, 0.363, 22.905], [10.143, 7.36, 21.441], [6.009, 2.111, 21.141], [9.384, 5.555, 18.718], [6.007, 5.61, 21.148], [4.473, 7.267, 19.304], [7.477, 1.26, 15.314], [3.765, 7.68, 14.75], [2.833, 3.97, 15.507], [7.346, 9.504, 16.182], [0.758, 9.109, 21.149], [10.005, 7.493, 19.281], [0.756, 5.611, 21.154], [1.14, 3.991, 16.714], [10.207, 2.671, 16.974], [2.23, 2.112, 22.533], [0.855, 0.458, 15.804], [8.772, 3.86, 22.91], [8.733, 2.116, 20.945], [4.906, 3.302, 14.082], [0.843, 9.092, 16.741], [3.486, 2.118, 20.949], [2.158, 7.972, 18.556], [10.143, 3.861, 21.438], [3.288, 1.965, 18.693], [9.621, 3.132, 13.262], [3.453, 2.091, 15.023], [9.083, 2.104, 18.551], [6.008, 9.11, 21.146], [7.894, 3.978, 18.569], [10.163, 3.775, 19.37], [3.484, 9.109, 20.952], [3.521, 3.86, 22.907], [8.73, 5.61, 20.953], [2.229, 5.609, 22.538], [3.823, 9.192, 18.985], [4.303, 9.382, 16.992], [0.434, 9.242, 18.71], [2.229, 9.109, 22.536], [2.729, 8.326, 16.295], [8.772, 0.363, 22.9], [8.77, 7.36, 22.911], [7.478, 9.109, 22.534], [8.485, 6.009, 16.951], [10.146, 0.361, 21.432], [6.331, 3.859, 22.959], [3.48, 5.61, 20.951], [7.48, 2.112, 22.53], [3.52, 7.36, 22.906], [4.896, 0.361, 21.435], [6.333, 0.362, 22.959], [1.08, 3.859, 22.965], [2.805, 5.948, 18.791], [7.478, 5.609, 22.536], [7.682, 3.978, 15.236], [6.153, 3.37, 17.927], [1.083, 0.362, 22.959], [1.08, 7.363, 22.969], [6.33, 7.361, 22.962], [2.25, 9.731, 14.841], [4.761, 0.473, 19.241], [5.946, 5.054, 16.724], [4.892, 3.86, 21.434], [8.732, 9.107, 20.951], [3.256, 6.334, 16.873], [4.831, 3.572, 19.304], [0.758, 2.112, 21.146], [4.893, 7.358, 21.435], [2.51, 3.869, 18.396], [5.841, 0.332, 16.526], [10.064, 0.447, 19.364], [2.199, 1.706, 16.734], [4.35, 5.505, 14.937], [0.776, 5.629, 17.876], [5.66, 9.473, 12.363], [7.137, 1.558, 17.893], [7.071, 2.64, 13.56], [4.684, 7.277, 10.442], [7.828, 8.958, 10.819], [7.912, 0.528, 12.533], [10.37, 1.081, 12.474], [2.213, 0.048, 18.845], [4.293, 6.295, 12.769], [3.534, 8.901, 12.826]]}, "structure_after_r2SCAN": {"cell_angstrom": [10.5, 10.5, 28.0], "elements": "Si Si O O Si O O Si O Si Si Si O O O O Si Si O O O O Si O O O O O Si O Si O O O O O Si O Si O Si O O O O O O O O O Si O Si Si Si Si O Si O O O O O Si Si O O O O O O Si O Hf O Hf O O O O O O O O O Hf O Hf Hf O O O O O O Hf Hf O Hf Hf O O O O O O Hf Hf O Hf Hf Hf O O Hf O Hf O O Hf O Hf O O Hf Hf O Hf O O O O O O Hf O O O O Hf O Hf O O Th O O O Th O O O Th O O Th", "tags": "011000010001101000101101010110100101011010111000000101110001111011010101222121111121211212211212111121122221112122212222222212112221112211221111111111111111", "positions_angstrom": [[4.136, 7.156, 6.23], [7.299, 5.351, 15.845], [4.599, 2.005, 16.771], [8.192, 3.64, 8.549], [0.783, 10.255, 5.882], [3.46, 0.611, 8.915], [5.888, 6.121, 8.449], [5.219, 6.112, 11.447], [10.328, 5.417, 7.827], [1.398, 2.364, 6.376], [1.23, 7.497, 5.802], [10.075, 4.686, 13.507], [1.422, 1.548, 14.103], [1.045, 3.868, 5.952], [3.584, 2.623, 10.433], [9.166, 0.664, 8.748], [3.33, 0.616, 7.307], [4.938, 7.411, 8.846], [6.187, 2.586, 9.61], [4.761, 0.127, 6.768], [9.223, 0.23, 16.838], [0.646, 5.231, 12.369], [5.347, 4.935, 7.427], [1.15, 1.518, 10.142], [4.253, 4.158, 8.336], [8.84, 5.765, 13.443], [7.31, 9.97, 6.984], [1.084, 6.331, 9.92], [9.38, 8.545, 10.56], [4.71, 5.647, 6.111], [7.77, 3.076, 10.015], [0.608, 2.029, 7.757], [0.932, 1.259, 5.247], [10.23, 9.856, 11.021], [3.703, 7.352, 7.789], [5.094, 4.672, 10.764], [5.804, 9.42, 7.052], [2.811, 0.325, 11.599], [8.291, -0.036, 15.543], [8.168, 1.87, 6.602], [10.343, 1.701, 9.164], [9.794, 10.191, 6.479], [0.216, 4.727, 14.973], [7.83, 8.387, 13.264], [4.596, 0.354, 14.686], [0.265, 6.257, 5.358], [1.03, 7.616, 7.431], [5.348, 8.243, 5.984], [2.071, 10.156, 6.901], [5.714, 8.797, 8.556], [7.937, 3.423, 6.975], [9.366, 2.441, 10.295], [8.584, 0.428, 7.226], [2.797, 1.214, 10.274], [4.787, 3.469, 9.756], [0.804, 6.633, 11.527], [6.418, 3.913, 6.798], [10.377, 4.962, 6.265], [2.784, 7.264, 5.374], [6.714, 6.364, 14.632], [9.834, 7.345, 11.562], [7.51, 3.658, 11.463], [9.547, 0.026, 14.429], [0.256, 6.779, 8.596], [7.23, 9.507, 12.165], [6.741, 6.396, 11.938], [2.973, 2.084, 6.678], [9.622, 7.866, 9.081], [0.846, 8.879, 5.031], [1.912, 7.645, 12.084], [8.918, 4.305, 6.02], [7.603, 6.777, 13.266], [3.413, 0.217, 22.728], [10.033, 7.214, 21.265], [5.899, 1.965, 20.964], [9.286, 5.417, 18.558], [5.897, 5.464, 20.972], [4.36, 7.126, 19.137], [7.232, 1.158, 15.142], [3.555, 7.559, 14.635], [2.708, 3.839, 15.346], [7.154, 9.382, 15.966], [0.648, 8.963, 20.972], [9.909, 7.332, 19.144], [0.646, 5.465, 20.978], [1.078, 3.86, 16.578], [10.245, 2.392, 16.752], [2.12, 1.965, 22.356], [0.625, 0.477, 15.804], [8.662, 3.713, 22.733], [8.622, 1.97, 20.769], [4.849, 3.155, 14.0], [0.648, 9.091, 16.685], [3.375, 1.972, 20.772], [2.038, 7.838, 18.395], [10.033, 3.714, 21.262], [3.202, 1.82, 18.537], [9.574, 3.138, 13.16], [3.36, 1.955, 14.901], [8.963, 1.925, 18.348], [5.898, 8.964, 20.969], [7.83, 3.835, 18.318], [10.063, 3.6, 19.163], [3.374, 8.962, 20.776], [3.411, 3.714, 22.731], [8.62, 5.464, 20.776], [2.119, 5.463, 22.361], [3.714, 9.042, 18.811], [4.123, 9.209, 16.817], [0.345, 9.082, 18.645], [2.119, 8.963, 22.36], [2.492, 8.213, 16.147], [8.662, 0.217, 22.723], [8.66, 7.214, 22.735], [7.368, 8.963, 22.357], [8.375, 5.984, 16.837], [10.036, 0.215, 21.256], [6.22, 3.713, 22.782], [3.37, 5.464, 20.775], [7.37, 1.965, 22.353], [3.41, 7.214, 22.73], [4.786, 0.215, 21.258], [6.223, 0.216, 22.782], [0.97, 3.713, 22.788], [2.688, 5.81, 18.632], [7.368, 5.463, 22.36], [7.622, 3.932, 15.148], [6.071, 3.237, 17.723], [0.973, 0.215, 22.783], [0.97, 7.216, 22.792], [6.22, 7.215, 22.785], [2.049, 9.646, 14.754], [4.687, 0.317, 19.014], [5.848, 4.985, 16.585], [4.782, 3.714, 21.257], [8.622, 8.96, 20.774], [3.107, 6.19, 16.73], [4.772, 3.41, 19.124], [0.648, 1.966, 20.969], [4.783, 7.212, 21.259], [2.43, 3.735, 18.252], [5.643, 0.156, 16.386], [9.967, 0.312, 19.183], [2.182, 1.555, 16.639], [4.236, 5.395, 14.827], [0.673, 5.495, 17.734], [5.634, 9.461, 12.261], [7.009, 1.423, 17.755], [7.032, 2.642, 13.434], [4.64, 7.268, 10.421], [7.817, 8.936, 10.74], [7.858, 0.533, 12.396], [10.349, 1.056, 12.43], [2.124, -0.075, 18.757], [4.289, 6.182, 12.723], [3.5, 8.995, 12.891]]}, "run_times": ["melt and quench of 2 cells with the learned potential PET-MAD, 64 runs (156 atoms): 2,173 to 4,870 s each on 4 vCPUs (AMD EPYC, Intel Xeon).", "r²SCAN relaxation, 128 runs (156 atoms): 116 to 802 s each on 16 vCPUs (AMD EPYC, Intel Xeon).", "HSE06 single point, 4 runs (156 atoms): 356 to 681 s each on 16 vCPUs (AMD EPYC, Intel Xeon)."]}